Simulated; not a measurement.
{"formula": "Ni2SiO4", "space_group": "Fd-3m", "property": "the elastic constants, and the bulk, shear and Young's moduli, in HSE06", "method": {"name": "small strains in HSE06, starting from the crystal as relaxed in HSE06", "program": "dft", "run_in": "HSE06", "as_run": ["The DFT code strained the relaxed crystal in HSE06. Its stresses aren't corrected for its coarse k-mesh, since r²SCAN may not hold this insulator's state."], "in_general": "The crystal is relaxed in HSE06, with D3 dispersion if its ground state is in HSE06+D3 or has layers, chains or molecules, and strained slightly along each independent direction, in its magnetic order. Each cell's atoms are relaxed on a coarse k-mesh, and r²SCAN's change of stress on a fine one corrects for that, except in magnetic, correlated or nearly gapless insulators. The moduli are Hill's means at 0 K. The DFT code relaxes the crystal and each strained cell's atoms, and gives the stresses. Our own scripts combine them and fit the constants."}, "notes": ["The DFT code strained the relaxed crystal in HSE06. Its stresses aren't corrected for its coarse k-mesh, since r²SCAN may not hold this insulator's state."], "structure": {"origin_choice": 2, "cell": {"a": 8.046}, "sites": [["Ni", "16c", 0, 0, 0], ["Si", "8b", 0.375, 0.375, 0.375], ["O", "32e", 0.2563, 0.2563, 0.2563]], "relaxed_in": "HSE06", "starting_structure": "a measured one from the Crystallography Open Database"}, "values": {"bulk_modulus_in_HSE06_in_GPa": 223, "shear_modulus_in_HSE06_in_GPa": 109, "Young's_modulus_in_HSE06_in_GPa": 282}, "notes_on_the_results": {"notes": ["Elastic constants in GPa (atoms relaxed under strains of about 1%, averaged over magnetic domains): C₁₁ = 369, C₁₂ = 150, C₄₄ = 109.", "A polycrystal, by Hill's mean: bulk modulus 223 GPa, shear modulus 109 GPa, Young's modulus 282 GPa, Poisson's ratio 0.29."]}, "run_times": {"this_calculation": ["HSE06 relaxation in a fixed cell for the elastic constants, 5 runs (28 atoms, 32 k-points, spin-polarised): from 99 s (2 steps) to 4.5 min (4 steps) on 16 vCPUs, summing to 13 min."]}}